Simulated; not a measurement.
{"formula": "Fr2CoF6", "space_group": "Fm-3m", "property": "electric field gradients and quadrupole couplings", "method": {"name": "r²SCAN+U (U = 2.3 eV on Co)", "program": "dft", "known_error": "In our tests on 74 crystals, none a known magnet or with a U, 83 quadrupole couplings lay typically 10% from the measured ones, but small ones can be far off, and in four salts with nearly degenerate d orbitals Fe's Mössbauer splittings were mostly 1.6 to 3 times too large."}, "notes": ["The gradients are for atoms at rest. Vzz is the tensor's principal value of largest size. A coupling is the size of eQVzz/h, for the isotope's tabulated quadrupole moment Q (Stone, IAEA, INDC(NDS)-0833, 2021).", "We haven't compared a gradient at Fr with measurement, so the known error doesn't cover it.", "The gradients are those of the magnetic state, whose order, uneven filling of the orbitals or slight distortion can give a site a gradient or an asymmetry that the structure's symmetry forbids. Where it makes a site's atoms differ, the largest is given. An NQR line leaves out the hyperfine field of that order, which would split it.", "The values leave out spin–orbit coupling.", "The remaining notes are on the crystal's structure and ground state.", "Nearly all the compounds of Fr from which the hull is built are copies of like elements' compounds, so a missing competing phase is likelier than usual.", "In our tests on five chlorides and bromides, the gap in r²SCAN with a U was up to 1.5 eV too narrow. We have tested no fluoride, whose gap may be several eV too narrow.", "With spin–orbit coupling a gap in r²SCAN+U is usually too narrow, so it needn't be nearer the real one than the gap without.", "r²SCAN+U can choose the wrong magnetic order, or give one to a crystal that really has none."], "caution": "The crystal's structure or ground state is in some doubt; see the notes after the results.", "structure": {"cell": {"a": 9.108}, "sites": [["Fr", "8c", 0.25, 0.25, 0.25], ["Co", "4a", 0, 0, 0], ["F", "24e", 0.1968, 0, 0]], "relaxed_in": "r²SCAN+U (U = 2.3 eV on Co)", "starting_structure": "a guess, made by putting other elements into another crystal's structure, with its cell estimated from like compounds, by learned potentials and a fit to DFT's volumes"}, "values": {"sites": {"Fr": {"Vzz_1e21_V_per_m2": 1.48, "asymmetry": 0.0}, "Co": {"Vzz_1e21_V_per_m2": 14.4, "asymmetry": 0.0, "isotope": "59Co", "quadrupole_coupling_size_MHz": 147, "highest_NQR_line_MHz": 31.4}, "F": {"Vzz_1e21_V_per_m2": 18.0, "asymmetry": 0.15, "Vzz_axis": "along ⟨100⟩ (towards a neighbouring Co)"}}}, "ground_state": {"method": "r²SCAN+U", "program": "dft", "energy_above_hull_meV_per_atom": 0, "magnetic_order": "ferromagnetic", "kind_of_order_is_decided_in_this_method": false}, "notes_on_the_results": {"notes": ["By Löwdin's projections, F's p orbital along the axis of Vzz holds 1.69 electrons, and the two across it 1.96 each on average. These counts move charge from anions to cations, so they compare only between sites with like neighbours, and to about 0.03 electron. In our tests such counts followed large changes of a gradient, but not always those of about 10%.", "The remaining notes are on the crystal's structure and ground state.", "The magnetic order is undecided, since the lowest states are too close to rank with confidence.", "The gap depends on the order: in r²SCAN+U and on the same k-points, another state, with opposed spins and no net moment, has a gap that is 0.08 eV wider.", "The electrons with a U may settle in several states, and this is the lowest that a search found in this cell."]}, "run_times": {"this_property": ["r²SCAN+U single point with electric field gradients (9 atoms, 6×6×6 k-mesh, spin-polarised): 56 s on 4 vCPUs (Intel Xeon).", "r²SCAN+U single point (9 atoms, 6×6×6 k-mesh, spin-polarised): 69 s on 4 vCPUs (Intel Xeon).", "Together these used 8.3 vCPU-minutes."]}}